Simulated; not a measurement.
{"formula": "LiVO2", "space_group": "R-3m", "property": "the elastic constants, and the bulk, shear and Young's moduli, in a hybrid", "method": {"name": "small strains in a hybrid, starting from the crystal as relaxed in B3LYP", "program": "dft", "run_in": "B3LYP", "as_run": ["The DFT code strained the relaxed crystal in B3LYP. Its stresses aren't corrected for its coarse k-mesh, since we make no such correction for a magnetic insulator."], "in_general": "The crystal is strained slightly along each independent direction, in the hybrid that relaxed it and its own magnetic order. Each cell's atoms are relaxed on a coarse k-mesh, and r²SCAN's change of stress on a fine one corrects for that, except in a magnetic or correlated insulator, or where a strain nearly closes r²SCAN's gap. The moduli are Hill's means at 0 K. The DFT code relaxes the crystal and each strained cell's atoms, and gives the stresses. Our own scripts combine them and fit the constants."}, "notes": ["The DFT code strained the relaxed crystal in B3LYP. Its stresses aren't corrected for its coarse k-mesh, since we make no such correction for a magnetic insulator."], "caution": "Some of these results are doubtful; see the notes after them.", "values": {"bulk_modulus_in_GPa": 126, "shear_modulus_in_GPa": 71, "Young's_modulus_in_GPa": 179}, "structure": {"cell": {"a": 2.945, "c": 14.624}, "sites": [["Li", "3a", 0, 0, 0], ["V", "3b", 0, 0, 0.5], ["O", "6c", 0, 0, 0.2428]], "relaxed_in": "B3LYP", "starting_structure": "a calculated one from the Materials Project"}, "notes_on_the_results": {"notes": ["Elastic constants in GPa (atoms relaxed under strains of about 1%, x along a and y in the plane of a and b, averaged over magnetic domains): C₁₁ = 295, C₁₂ = 81.3, C₁₃ = 45.6, C₃₃ = 221, C₄₄ = 44.1, C₁₄ = −24.6.", "A polycrystal, by Hill's mean: bulk modulus 126 GPa, shear modulus 70.7 GPa, Young's modulus 179 GPa, Poisson's ratio 0.26. The crystal is so anisotropic that the mean is only a rough guide, since Reuss's and Voigt's bounds put the shear modulus between 59.9 and 81.4 GPa."]}, "run_times": {"this_calculation": ["B3LYP relaxation in a fixed cell for the elastic constants, 9 runs (8 atoms, 120 k-points, spin-polarised): from 22 s (1 step) to 81 s (4 steps) on 16 vCPUs, summing to 5.8 min."]}}